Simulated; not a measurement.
{"material": "amorphous SiO₂/largely crystalline HfO₂ with an oxide layer of 50% Gd and 50% Yb", "family": "dipole layers between amorphous silica and largely crystalline hafnia", "design": {"dopant": "Gd", "codopant": "Yb", "share": 50}, "added_cations_1e14_per_cm2": {"Gd": 3.63, "Yb": 3.63}, "method": "Learned potentials made this structure. NEP89 quenched the two films, and PET-MAD relaxed them, and then, with every mass set to 25 u, melted the middle of the stack at 5000 K, held it at 3200 K for 4.5 ps, cooled it to 1400 K in 9 ps and then to 100 K, and relaxed it. r²SCAN in VASP at 420 eV (PAW, Γ point, dipole correction) then relaxed it for up to 12 steps, towards 0.12 eV/Å. Atoms tagged 0 stayed where the potentials put them, and those tagged 2 moved as one body. A threshold shift is the vacuum step of a blank, which is the same stack with a layer of HfO₂, less this stack's. The learned potential is poor for open 4f shells, so it melted Y in place of Gd, and only the DFT relaxation tells the two apart. There Gd is trivalent, with its 4f electrons held in the core, so their levels are left out of the gap. The learned potential is poor for open 4f shells, so it melted Lu in place of Yb, and only the DFT relaxation tells the two apart. There Yb is trivalent, with its 4f electrons held in the core, so their levels are left out of the gap. Our DFT code has no PAW file of Eu, Gd or Yb with 4f in the core, so VASP calculated these cells. The undoped ones are our DFT code's.", "check_against_measurements": "This method missed its check: for six elements, differences between mean shifts were 0.32 V off, where 0.25 was allowed and predicting no change gives 0.44. That supports a large change's direction, and not its size. The other quantities are unchecked. Measured with Gd alone, in other stacks: about −0.35 V from a cap of unknown dose, though +0.11 V without the gate's silicon overlayer (Caraveo-Frescas et al., Applied Physics Letters, 2012). No measured shift was compared for Yb.", "limits": "There is no silicon channel, gate metal or fixed charge, and the layer was put at the interface by hand. The potentials have no explicit long-range electrostatics. PET-MAD's energies favour large dipoles more than r²SCAN's do, so it probably exaggerates differences between layers. The slab's free faces can set its gap. The melt's height is fixed by an assumed volume for each oxide, which the added thickness mostly repeats.", "note": "This is one small glass. Its step scatters from glass to glass by 0.6 to 1.2 V, depending on the layer, so only the mean of many is a prediction. A state's shares are of its weight inside VASP's PAW spheres, and another division would give other shares.", "zero_of_the_shifts": "The blank only adds HfO₂ to HfO₂, which should shift nothing, yet its vacuum step lies 0.26 ± 0.05 V from that of the stack with no layer, for an unknown cause. So the zero of these shifts is unsure by about that much, and those from the blank were mostly more negative than the measured ones.", "threshold_shift_of_all_cells_V": {"mean": -0.424, "standard_error": 0.083, "cells": 128, "mean_from_the_stack_with_no_layer": -0.159}, "r2SCAN": {"vacuum_step_hafnia_less_silica_eV": -1.219, "slab_gap_eV": 4.559, "highest_filled_state_shares": {"Si": 0.0, "O": 0.95, "Hf": 0.05, "Yb": 0.0, "Gd": 0.0}, "lowest_empty_state_shares": {"Si": 0.0, "O": 0.15, "Hf": 0.85, "Yb": 0.01, "Gd": 0.0}, "threshold_shift_V": -0.873, "largest_force_left_eV_per_angstrom": 0.163, "dopants": {"Gd": {"effective_coordination_number": 5.81, "oxygen_bond_angstrom": 2.324, "share_of_its_oxygens_on_Si": 0.41, "share_of_its_oxygens_on_Hf": 0.55}, "Yb": {"effective_coordination_number": 5.32, "oxygen_bond_angstrom": 2.206, "share_of_its_oxygens_on_Si": 0.25, "share_of_its_oxygens_on_Hf": 0.7}}, "Si_O_Si_bridges": 43, "oxygens_on_one_Si": 10, "O_O_bonds": 0}, "structure_from_the_learned_potentials": {"cell_angstrom": [10.5, 10.5, 29.0], "elements": "Si O Si Si Si O O O O Si O O Si O O O O O Si O O Si O O Si Si O Si O Si O O O O Si O O Si O Si O O O Si Si O Si Si Si O Si O O O Si O O O O O O O O Si O O O O O Si O O O Hf Hf Hf Hf Hf Hf O Hf O Hf O O O O O Hf Hf O O O O Hf O O O Hf O O O O O Hf O O O O Hf Hf Hf Hf O O O O O O O O Hf O Hf O O O Hf O O O O Hf O O O O Hf O Hf O O Hf O O O Yb Gd Gd O Yb O O O Gd O Yb O Gd O Yb O O O", "tags": "11110110001110111110001100100110001001000111100100111100011001000011011112122121111121212221122221111212121121221211221111211221112211222222122211111111111111111111", "positions_angstrom": [[9.852, 8.25, 11.602], [10.106, 9.81, 11.355], [6.89, 8.01, 11.887], [2.633, 7.852, 9.344], [8.864, 7.868, 6.371], [10.484, 1.872, 11.589], [2.188, 6.807, 13.907], [5.533, 2.681, 6.708], [7.373, 4.471, 6.069], [2.384, 2.802, 8.924], [1.971, 7.389, 10.723], [9.248, 3.922, 10.374], [5.022, 5.445, 11.839], [10.433, 10.126, 8.599], [3.273, 9.347, 9.306], [8.727, 1.069, 9.849], [9.593, 7.569, 10.157], [3.167, 1.593, 9.666], [8.156, 7.396, 9.409], [9.747, 3.645, 5.42], [7.304, 3.575, 8.513], [9.928, 2.061, 5.8], [8.436, 8.013, 12.486], [2.03, 1.212, 16.2], [4.35, 5.27, 8.828], [6.373, 3.944, 7.219], [0.494, 4.248, 12.384], [0.784, 9.171, 7.587], [3.167, 4.187, 8.709], [2.68, 6.062, 15.301], [1.634, 6.796, 16.311], [6.188, 0.344, 5.69], [8.029, 0.079, 7.535], [1.421, 7.861, 8.273], [0.15, 3.41, 11.078], [2.064, 2.247, 7.461], [4.922, 0.519, 8.042], [8.712, 1.505, 13.913], [10.311, 8.581, 6.45], [8.949, 4.845, 6.201], [3.718, 6.763, 8.908], [5.43, 1.994, 16.278], [7.946, 0.692, 15.095], [8.514, 4.499, 9.066], [4.07, 0.253, 9.475], [1.906, 10.106, 6.904], [2.13, 1.106, 6.327], [9.394, 0.742, 11.294], [5.07, 1.144, 6.542], [5.334, 5.141, 7.56], [4.44, 9.838, 12.458], [5.88, 9.012, 12.615], [4.693, 0.089, 10.997], [7.769, 5.848, 9.555], [7.746, 10.481, 5.929], [3.649, 1.097, 5.744], [9.071, 6.394, 5.696], [5.104, 4.996, 10.275], [5.384, 4.326, 12.96], [9.815, 1.931, 7.429], [0.899, 1.515, 5.329], [4.099, 0.209, 13.786], [9.45, 4.824, 7.758], [9.256, 0.728, 8.368], [8.181, 7.773, 7.856], [7.981, 8.925, 5.49], [3.679, 6.238, 12.097], [8.325, 0.769, 12.512], [8.751, 1.072, 5.212], [2.435, 7.348, 12.313], [7.055, 8.246, 10.277], [1.147, 3.284, 9.82], [1.769, 6.505, 20.11], [7.083, 9.28, 23.359], [7.028, 5.297, 19.674], [8.833, 6.696, 22.26], [5.331, 1.444, 22.257], [3.549, 10.244, 19.645], [5.331, 6.693, 22.261], [3.8, 1.161, 18.274], [5.36, 2.533, 18.466], [5.415, 6.438, 20.064], [6.489, 0.294, 16.325], [5.467, 1.207, 20.145], [1.83, 0.075, 23.728], [1.857, 9.131, 19.865], [0.086, 5.287, 21.78], [3.859, 3.773, 17.778], [0.082, 9.282, 23.359], [1.831, 6.694, 22.264], [0.079, 0.036, 21.775], [5.298, 3.953, 19.899], [3.135, 9.117, 17.577], [3.58, 0.032, 21.773], [0.082, 4.03, 23.361], [7.083, 2.557, 21.969], [1.83, 2.881, 23.785], [1.805, 1.191, 20.043], [8.87, 8.069, 17.993], [6.68, 4.783, 15.318], [10.326, 6.536, 18.114], [8.833, 8.131, 23.786], [6.386, 6.452, 12.148], [5.331, 0.072, 23.73], [7.031, 10.28, 19.663], [0.083, 7.813, 21.969], [1.678, 4.097, 19.294], [8.827, 1.205, 20.116], [8.83, 0.073, 23.734], [1.78, 7.698, 18.295], [8.833, 1.445, 22.259], [3.582, 9.28, 23.358], [0.134, 10.381, 19.667], [1.832, 8.134, 23.788], [9.074, 3.953, 19.682], [5.272, 9.19, 19.487], [7.084, 0.03, 21.774], [3.581, 7.806, 21.972], [7.136, 9.285, 17.704], [7.104, 3.82, 18.079], [7.347, 6.558, 17.902], [3.166, 10.205, 15.601], [0.081, 2.564, 21.966], [8.81, 2.495, 18.418], [7.128, 1.227, 18.119], [7.083, 7.807, 21.97], [8.829, 5.322, 23.731], [3.577, 5.097, 19.557], [8.82, 9.208, 19.687], [10.256, 1.453, 14.439], [5.332, 2.88, 23.784], [3.578, 5.28, 21.778], [0.059, 5.31, 19.72], [0.238, 9.162, 17.971], [7.079, 5.281, 21.775], [3.581, 2.557, 21.97], [5.33, 5.322, 23.733], [3.58, 4.029, 23.361], [8.833, 2.881, 23.787], [1.829, 1.446, 22.256], [4.243, 6.148, 15.657], [5.332, 8.132, 23.784], [7.082, 4.028, 23.359], [1.832, 5.324, 23.74], [5.11, 9.439, 15.975], [8.747, 6.446, 20.187], [8.265, 5.069, 16.575], [0.118, 7.505, 14.765], [0.225, 3.704, 14.485], [8.462, 3.085, 13.736], [7.521, 4.917, 13.475], [9.36, 5.57, 14.722], [2.328, 4.454, 15.12], [1.464, 9.343, 15.13], [4.674, 3.957, 15.337], [3.209, 8.78, 12.43], [2.037, 2.336, 18.095], [10.455, 1.245, 18.072], [5.193, 7.844, 17.622], [9.614, 3.428, 16.779], [0.057, 0.086, 16.127], [3.513, 6.581, 18.269], [0.516, 7.7, 12.565], [9.236, 8.582, 16.056]]}, "structure_after_r2SCAN": {"cell_angstrom": [10.5, 10.5, 29.0], "elements": "Si O Si Si Si O O O O Si O O Si O O O O O Si O O Si O O Si Si O Si O Si O O O O Si O O Si O Si O O O Si Si O Si Si Si O Si O O O Si O O O O O O O O Si O O O O O Si O O O Hf Hf Hf Hf Hf Hf O Hf O Hf O O O O O Hf Hf O O O O Hf O O O Hf O O O O O Hf O O O O Hf Hf Hf Hf O O O O O O O O Hf O Hf O O O Hf O O O O Hf O O O O Hf O Hf O O Hf O O O Yb Gd Gd O Yb O O O Gd O Yb O Gd O Yb O O O", "tags": "11110110001110111110001100100110001001000111100100111100011001000011011112122121111121212221122221111212121121221211221111211221112211222222122211111111111111111111", "positions_angstrom": [[9.862, 8.286, 11.603], [9.972, 9.86, 11.37], [6.909, 8.102, 11.863], [2.645, 7.863, 9.329], [8.864, 7.868, 6.371], [10.502, 1.898, 11.504], [2.313, 6.988, 13.867], [5.533, 2.681, 6.708], [7.373, 4.471, 6.069], [2.384, 2.802, 8.924], [2.008, 7.399, 10.718], [9.235, 3.971, 10.39], [5.102, 5.482, 11.788], [10.433, 10.126, 8.599], [3.277, 9.36, 9.304], [8.69, 1.114, 9.818], [9.619, 7.584, 10.161], [3.144, 1.588, 9.673], [8.179, 7.426, 9.412], [9.747, 3.645, 5.42], [7.304, 3.575, 8.513], [9.928, 2.061, 5.8], [8.447, 7.957, 12.484], [2.01, 1.6, 15.949], [4.35, 5.27, 8.828], [6.373, 3.944, 7.219], [0.574, 4.294, 12.305], [0.784, 9.171, 7.587], [3.167, 4.187, 8.709], [2.866, 6.281, 15.254], [1.81, 7.0, 16.263], [6.188, 0.344, 5.69], [8.029, 0.079, 7.535], [1.421, 7.861, 8.273], [0.166, 3.443, 11.028], [2.064, 2.247, 7.461], [4.922, 0.519, 8.042], [8.798, 1.731, 13.821], [10.311, 8.581, 6.45], [8.949, 4.845, 6.201], [3.718, 6.763, 8.908], [5.592, 2.295, 16.063], [8.164, 0.918, 15.087], [8.504, 4.519, 9.065], [4.077, 0.268, 9.455], [1.906, 10.106, 6.904], [2.13, 1.106, 6.327], [9.346, 0.823, 11.269], [5.07, 1.144, 6.542], [5.334, 5.141, 7.56], [4.517, 9.949, 12.395], [5.972, 9.152, 12.616], [4.795, 0.141, 10.921], [7.771, 5.879, 9.561], [7.746, 10.481, 5.929], [3.649, 1.097, 5.744], [9.071, 6.394, 5.696], [5.145, 5.002, 10.239], [5.562, 4.376, 12.869], [9.815, 1.931, 7.429], [0.899, 1.515, 5.329], [4.089, 0.384, 13.645], [9.45, 4.824, 7.758], [9.256, 0.728, 8.368], [8.181, 7.773, 7.856], [7.981, 8.925, 5.49], [3.732, 6.224, 12.08], [8.274, 0.971, 12.474], [8.751, 1.072, 5.212], [2.559, 7.413, 12.269], [7.107, 8.338, 10.258], [1.108, 3.309, 9.737], [1.725, 6.877, 19.84], [7.151, 9.636, 23.088], [7.097, 5.596, 19.422], [8.901, 7.052, 21.99], [5.399, 1.8, 21.987], [3.645, 10.599, 19.386], [5.399, 7.05, 21.991], [3.883, 1.447, 17.923], [5.438, 2.839, 18.238], [5.512, 6.758, 19.829], [6.594, 0.561, 16.18], [5.485, 1.541, 19.886], [1.898, 0.431, 23.458], [1.963, 9.486, 19.682], [0.154, 5.644, 21.51], [3.908, 4.059, 17.671], [0.15, 9.639, 23.089], [1.899, 7.05, 21.994], [0.146, 0.393, 21.505], [5.423, 4.274, 19.663], [3.216, 9.444, 17.437], [3.648, 0.388, 21.503], [0.15, 4.387, 23.091], [7.151, 2.914, 21.699], [1.897, 3.237, 23.515], [1.894, 1.533, 19.767], [8.905, 8.319, 17.872], [6.944, 5.264, 15.08], [10.181, 6.631, 17.704], [8.901, 8.488, 23.516], [6.379, 6.563, 12.065], [5.399, 0.429, 23.46], [7.089, 10.579, 19.451], [0.151, 8.169, 21.699], [1.73, 4.436, 19.079], [8.909, 1.558, 19.893], [8.898, 0.43, 23.464], [1.918, 8.044, 18.12], [8.901, 1.801, 21.989], [3.65, 9.637, 23.088], [0.223, 10.654, 19.449], [1.9, 8.49, 23.518], [9.095, 4.293, 19.435], [5.348, 9.53, 19.278], [7.152, 0.387, 21.504], [3.649, 8.163, 21.702], [7.224, 9.562, 17.526], [7.19, 4.086, 17.811], [7.372, 6.834, 17.699], [3.225, 10.576, 15.523], [0.149, 2.921, 21.696], [8.873, 2.77, 18.216], [7.192, 1.512, 17.94], [7.151, 8.163, 21.7], [8.897, 5.679, 23.461], [3.666, 5.368, 19.342], [8.88, 9.56, 19.499], [10.368, 1.619, 14.225], [5.4, 3.237, 23.513], [3.646, 5.636, 21.508], [0.105, 5.618, 19.432], [0.29, 9.322, 17.845], [7.147, 5.637, 21.505], [3.649, 2.914, 21.7], [5.398, 5.678, 23.463], [3.648, 4.385, 23.091], [8.901, 3.238, 23.517], [1.897, 1.802, 21.986], [4.429, 6.473, 15.567], [5.4, 8.488, 23.514], [7.15, 4.385, 23.089], [1.9, 5.68, 23.47], [5.169, 9.787, 15.831], [8.838, 6.833, 19.901], [8.528, 5.394, 16.439], [0.244, 7.699, 14.759], [0.495, 3.815, 14.461], [8.526, 3.298, 13.701], [7.854, 5.204, 13.29], [9.626, 5.715, 14.569], [2.583, 4.673, 15.056], [1.588, 9.593, 15.112], [5.0, 4.27, 15.082], [3.355, 8.832, 12.314], [2.094, 2.671, 17.855], [10.484, 1.444, 17.851], [5.316, 8.077, 17.394], [9.81, 3.669, 16.647], [0.056, 0.311, 15.952], [3.609, 6.89, 18.141], [0.564, 7.826, 12.546], [9.28, 8.84, 15.92]]}, "run_times": ["melt and quench of 2 cells with the learned potential PET-MAD, 64 runs (164 atoms): 2,868 to 4,470 s each on 4 vCPUs (AMD EPYC, Intel Xeon).", "r²SCAN relaxation in VASP, 128 runs (164 atoms): 917 to 5,126 s each on 16 vCPUs (AMD EPYC, Intel Xeon).", "HSE06 single point in VASP, 4 runs (164 atoms): 1,371 to 2,022 s each on 16 vCPUs (AMD EPYC, Intel Xeon)."]}